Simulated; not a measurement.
{"formula": "YNp2O6", "space_group": "P-1", "property": "Mössbauer parameters", "of": {"nucleus": "237Np"}, "method": {"name": "r²SCAN", "program": "dft", "known_error": "In our tests its isomer shifts missed 6 measured ones by 6 mm/s on average, of a range of 92."}, "notes": ["The parameters are for atoms at rest. They are calculated with harder PAW data than usual. Velocities are for the γ ray of 59.54 keV. They are calculated without the U, on the structure and in the magnetic order that r²SCAN+U gave. The coupling is eQVzz, for the ground level's tabulated quadrupole moment Q of +3886 mb (Stone, IAEA, INDC(NDS)-0833, 2021). A site's number counts its element's sites in the structure's order.", "The isomer shift is against NpAl₂, from the density at the nucleus by a straight line that is fitted to the measured shifts of 6 sites. So few sites, of which only one is in a metal, make the known error itself unsure. The one of Np(VI) was missed by 16 mm/s when it was left out of the fit. We haven't compared this nucleus's calculated couplings with measured ones.", "Spin–orbit coupling is left out, which can move the gradients at and beside Np. In our tests it moved some heavy elements' by next to nothing, and Bi's in Bi₂Se₃ by over half.", "The gradients are those of the magnetic state, whose order, uneven filling of the orbitals or slight distortion can give a site a gradient or an asymmetry that the structure's symmetry forbids.", "The remaining notes are on the crystal's structure and ground state.", "The ground state's moments on neptunium are the spins alone, without the orbital moments that spin–orbit coupling brings. The real moments on neptunium, and their order, may be quite different, or they may vanish.", "With spin–orbit coupling a gap in r²SCAN+U is usually too narrow, so it needn't be nearer the real one than the gap without.", "r²SCAN+U can choose the wrong magnetic order, or give one to a crystal that really has none.", "With a U, an order of the f orbitals can distort a crystal far more than it really does."], "caution": "The crystal's structure or ground state is in some doubt; see the notes after the results.", "values": {"sites": {"Np1": {"isomer_shift_mm_per_s": -28, "quadrupole_coupling_mm_per_s": null}, "Np2": {"isomer_shift_mm_per_s": -8, "quadrupole_coupling_mm_per_s": null}}, "mean_isomer_shift_mm_per_s": -18}, "structure": {"cell": {"a": 3.87, "b": 6.711, "c": 9.018, "alpha": 90.31, "beta": 90.72, "gamma": 91.06}, "sites": [["Y", "1a", 0, 0, 0], ["Y", "1e", 0.5, 0.5, 0], ["Np", "2i", 0.0043, 0.3313, 0.6684], ["Np", "2i", 0.4952, 0.8354, 0.6711], ["O", "2i", 0.0148, 0.0009, 0.7414], ["O", "2i", 0.0147, 0.6611, 0.1011], ["O", "2i", 0.0216, 0.3334, 0.4282], ["O", "2i", 0.478, 0.498, 0.7335], ["O", "2i", 0.4804, 0.8328, 0.4103], ["O", "2i", 0.4911, 0.1737, 0.0857]], "relaxed_in": "r²SCAN+U (U = 1 eV on Np)", "starting_structure": "a calculated one from the Alexandria database"}, "ground_state": {"method": "r²SCAN+U", "program": "dft", "energy_above_hull_meV_per_atom": 19, "magnetic_order": "ferromagnetic"}, "notes_on_the_results": {"notes": ["At Np1 the calculation gives a quadrupole coupling eQVzz of +39.05 mm/s, from Vzz = +20.0 at 88° to its shortest bond (to O) and η = 0.33, with Vzz in 10²¹ V/m².", "At Np2 the calculation gives a quadrupole coupling eQVzz of +17.01 mm/s, from Vzz = +8.69 towards a neighbouring O and η = 0.89, with Vzz in 10²¹ V/m².", "No quadrupole coupling is given as a value, since the f shell may be partly filled, and this calculation can't be relied on for which of its orbitals are filled.", "No hyperfine field is given, since at Np it usually comes mostly from the 5f electrons' orbital moment, which needs spin–orbit coupling.", "The remaining notes are on the crystal's structure and ground state.", "The crystal's relaxation began in space group P-3m1 with 9 atoms in the primitive cell, and didn't keep that symmetry.", "The electrons with a U may settle in several states, and this is the lowest that a search found in this cell."]}, "run_times": {"this_property": ["r²SCAN single point, 2 runs (36 atoms, spin-polarised): 1.7 min (20 k-points) and 7.0 min (80 k-points) on 16 vCPUs (Intel Xeon).", "r²SCAN single point with electric field gradients (36 atoms, 80 k-points, spin-polarised, 800 eV cutoff): 16 min on 16 vCPUs (Intel Xeon).", "Together these used 6.6 vCPU-hours."]}}